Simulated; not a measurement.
{"formula": "SrLa3Mn4O12", "space_group": "Im-3m", "property": "band gap", "method": {"name": "HSE06, without phonons or spin–orbit coupling", "program": "dft", "known_error": "In our tests HSE06 and r²SCAN disagreed on which magnets are half-metals, as on Co₂MnSi and Co₂FeSi, and we have no test of one spin's gap against measurement."}, "notes": ["HSE06 exaggerates a metal's splitting of the spins, and can make a half-metal of one that really has no such gap, or no moments.", "The calculation keeps the crystal's symmetry, so it could miss a gap that needs orbitals or charges to order, or atoms to pair.", "The remaining notes are on the crystal's structure and ground state.", "r²SCAN+U can choose the wrong magnetic order, or give one to a crystal that really has none."], "caution": "The crystal's structure or ground state is in some doubt; see the notes after the results.", "structure": {"cell": {"a": 7.768}, "sites": [["Sr", "2a", 0, 0, 0], ["La", "6b", 0, 0.5, 0.5], ["Mn", "8c", 0.25, 0.25, 0.25], ["O", "24h", 0, 0.2537, 0.2537]], "relaxed_in": "r²SCAN+U (U = 1.7 eV on Mn)", "starting_structure": "a calculated one from the Alexandria database"}, "values": {"band_gap_eV": 0.0, "gap_of_one_spin_eV": 4.52, "sizes_of_the_largest_moments_within_atomic_spheres_μB": {"Mn": 3.29}}, "ground_state": {"method": "r²SCAN+U", "program": "dft", "energy_above_hull_meV_per_atom": 16, "band_gap_eV": 0.0, "magnetic_order": "ferromagnetic"}, "notes_on_the_results": {"notes": ["It is a half-metal in HSE06: the minority spin has a gap of 4.52 eV, with the Fermi level about 2.5 eV above the gap's lower edge.", "In r²SCAN+U it is a half-metal too.", "The remaining notes are on the crystal's structure and ground state.", "The crystal lies 16 meV per atom above another structure of this formula, one from the Materials Project in space group R-3c.", "The Mn ions lie on a symmetry axis and, by a rough count from the net moment, may have their d level partly filled, and no run started from a Jahn–Teller distortion that alternates from ion to ion. So r²SCAN+U could have missed a gap that needs such a distortion, or an order of the orbitals or charges.", "The crystal comes out as a metal with its U, which suits insulators: a U favours moments, and an order of charges or orbitals that would open a gap can be missed."]}, "run_times": {"this_property": ["HSE06 single point with band energies, 2 runs (20 atoms, 4×4×4 k-mesh, bands at 3 k-points, spin-polarised): 59 to 63 s each on 16 vCPUs (AMD EPYC).", "PBEsol+U single point, 6 runs (20 atoms, 3×3×3 k-mesh, spin-polarised): 6 to 17 s each on 4 vCPUs (AMD EPYC), summing to 68 s.", "PBEsol+U search for the lowest filling of the orbitals (20 atoms, 3×3×3 k-mesh, spin-polarised, light settings): 51 s on 4 vCPUs (AMD EPYC).", "Together these used 40 vCPU-minutes."]}}